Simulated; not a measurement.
{"formula": "Ba2Ag5Al5", "space_group": "Amm2", "property": "plasma frequency and Fermi velocity", "method": {"name": "r²SCAN", "program": "The DFT code and BoltzTraP2 26.3.1", "known_error": "In our tests on 28 metals, its plasma frequencies missed the measured ones by 13% in the median and were mostly too high, most of all in the magnets Fe and FeSn, at 1.7 and 2.6 times the measured."}, "notes": ["BoltzTraP2 interpolated the bands from 360 irreducible k-points. The sums over the Fermi surface are at 300 K, without spin–orbit coupling. The plasma frequency is Drude's, unscreened. All electrons are taken to have one mean free path λ, which isn't calculated. Correlations that make electrons heavier are left out."], "structure": {"cell": {"a": 5.503, "b": 11.073, "c": 8.714}, "sites": [["Ba", "2a", 0, 0, 0], ["Ba", "2b", 0.5, 0, 0.3419], ["Ag", "2a", 0, 0, 0.6041], ["Ag", "4d", 0, 0.2, 0.3848], ["Ag", "4e", 0.5, 0.1917, 0.9337], ["Al", "2b", 0.5, 0, 0.7456], ["Al", "8f", 0.2502, 0.2045, 0.6573]], "relaxed_in": "r²SCAN", "starting_structure": "a calculated one from the Materials Project"}, "values": {"plasma_frequency_eV": 2.71, "rms_fermi_velocity_1e5_m_per_s": 4.2, "resistivity_times_mean_free_path_1e-16_ohm_m2": 30.4, "lowest_plasma_frequency_eV": 2.63, "highest_plasma_frequency_eV": 2.8, "resistivity_times_mean_free_path_along_best_axis_1e-16_ohm_m2": 28.8, "resistivity_times_mean_free_path_along_worst_axis_1e-16_ohm_m2": 32.1}, "ground_state": {"method": "r²SCAN", "program": "dft", "energy_above_hull_meV_per_atom": 0, "magnetic_order": "none"}, "notes_on_the_results": {"notes": ["The plasma frequency is 2.80 eV along c, 2.69 along a and 2.63 along b, with a root mean square of 2.71. On their own k-mesh, these sums have 0.35 states per eV and atom at the Fermi level.", "The resistivity times λ is 28.8 × 10⁻¹⁶ Ω m² along c, 30.4 along b and 32.1 along a, with a harmonic mean of 30.4."]}, "run_times": {"this_property": ["r²SCAN single point with band energies, 5 runs (12 atoms, 192 k-points): from 13 s (bands at 58 k-points) to 41 s (bands at 320 k-points) on 16 vCPUs (AMD EPYC), summing to 2.5 min.", "BoltzTraP2, band interpolation and Boltzmann transport, 3 runs (12 atoms, 5 bands): from 3 s (58 irreducible k-points) to 5 s (360 irreducible k-points) on 4 vCPUs (AMD EPYC), summing to 11 s.", "Together these used 41 vCPU-minutes."]}}